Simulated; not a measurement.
{"formula": "Pb5V3O12Cl", "space_group": "P6_3/m", "property": "band gap", "method": {"name": "HSE06, without phonons or spin–orbit coupling, but for the values that name the coupling", "program": "dft", "known_error": "In our tests on 25 oxides of early transition metals to which it gave 2 to 4 eV, HSE06 missed the measured gap, mostly an edge of absorption, by 0.4 eV on average, and was usually too wide."}, "notes": ["HSE06's band edges were sought on its k-mesh, at points where the ground state's bands lie at or near their edges, and where its own levels pointed to a narrower gap. So a place that symmetry doesn't fix is usually taken from those bands, and is only rough.", "The change that spin–orbit coupling makes to the gap is from HSE06 made self-consistent with it.", "HSE06's band edges weren't searched for again with the coupling, so its gap with that may really be narrower.", "In our tests on five halides of Tl or Pb, HSE06's gap with the coupling was 0.4 to 1.0 eV narrower than the measured one.", "Coordinates of k are in the reciprocal axes of the conventional cell."], "caution": "The crystal's structure or ground state is in some doubt; see the notes after the results.", "values": {"band_gap_eV": 3.89, "gap_type": "indirect", "valence_top_at": "near k = (0, 0, 0.4)", "conduction_bottom_at": "M", "least_direct_gap_eV": 4.12, "least_direct_gap_at": "near k = (0, 0, 0.28)", "band_gap_with_spin_orbit_eV": 3.68, "least_direct_gap_with_spin_orbit_eV": 3.9}, "measured": ["Measured: band gap 2.99 eV (powder, diffuse reflectance)."], "structure": {"cell": {"a": 10.443, "c": 7.264}, "sites": [["Pb", "4f", "1/3", "2/3", 0.0091], ["Pb", "6h", 0.2613, 0.0256, 0.25], ["V", "6h", 0.4132, 0.3858, 0.25], ["O", "6h", 0.1602, 0.656, 0.25], ["O", "6h", 0.5176, 0.1224, 0.25], ["O", "12i", 0.0877, 0.3591, 0.5634], ["Cl", "2b", 0, 0, 0]], "relaxed_in": "r²SCAN", "starting_structure": "a measured one from the Crystallography Open Database"}, "ground_state": {"method": "r²SCAN", "program": "dft", "energy_above_hull_meV_per_atom": 0, "band_gap_eV": 3.02, "band_gap_with_spin_orbit_eV": 2.86, "magnetic_order": "none"}, "notes_on_the_results": {"notes": ["The remaining notes are on the crystal's structure and ground state.", "The ground state's band edges weren't searched for again with spin–orbit coupling, so its gap with that may be too wide."]}, "run_times": {"this_property": ["HSE06 single point with band energies, 2 runs (42 atoms, 12 k-points): 61 s (bands at 2 k-points) and 84 s (bands at 6 k-points) on 16 vCPUs (AMD EPYC).", "HSE06+SOC single point with band energies (42 atoms, 12 k-points, bands at 2 k-points): 4.9 min on 32 vCPUs (AMD EPYC).", "Together these used 3.3 vCPU-hours."]}}